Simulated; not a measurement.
{"formula": "Sr4GeP4", "space_group": "P-43n", "property": "Bader charges", "method": {"name": "r²SCAN+rVV10, with Bader's analysis of the density", "program": "our DFT code", "known_error": "In our tests on over 100 crystals, our DFT code's and VASP's mean charges of an element differed by 0.01 e in the median, and by about 0.3 e at most, in perchlorates, where our DFT code's match a calculation with all the electrons."}, "notes": ["A Bader charge is not an oxidation state: in a salt it's usually smaller, and in an alloy it also counts how the atoms share the space.", "Our own script averages the atoms' charges, and gives any maximum of the density on a bond between two like atoms of a non-metal or metalloid to those atoms.", "The remaining notes are on the crystal's structure and ground state.", "The gap in r²SCAN+rVV10 is typically 20 to 30% too narrow, by our tests."], "values": {"mean_charges_e": {"Sr": 1.44, "Ge": 0.51, "P": -1.57}, "mean_basin_volumes_Å3": {"Sr": 20.1, "Ge": 15.0, "P": 37.0}}, "structure": {"cell": {"a": 12.484}, "sites": [["Sr", "8e", 0.145, 0.145, 0.145], ["Sr", "24i", 0.096, 0.3553, 0.8674], ["Ge", "2a", 0, 0, 0], ["Ge", "6c", 0.25, 0.5, 0], ["P", "8e", 0.3915, 0.3915, 0.3915], ["P", "24i", 0.1067, 0.3524, 0.6173]], "relaxed_in": "r²SCAN+rVV10", "starting_structure": "a calculated one from the Materials Project"}, "ground_state": {"method": "r²SCAN+rVV10", "program": "our DFT code", "energy_above_hull_meV_per_atom": 0, "magnetic_order": "none"}, "run_times": {"this_property": ["Our DFT code, r²SCAN+rVV10 single point with Bader charges (72 atoms, 3×3×3 k-mesh): 67 s on 16 vCPUs (AMD EPYC)."]}}